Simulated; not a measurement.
{"material": "Ruddlesden–Popper Sr₄Zr₃O₁₀, stress-free", "wanted": "its permittivity, soft modes and gap, as a capacitor's dielectric", "series": ["Ruddlesden–Popper Sr₄M₃O₁₀, stress-free: M changes", "Ruddlesden–Popper Srₙ₊₁ZrₙO₃ₙ₊₁, stress-free: n changes", "Ruddlesden–Popper A₄Zr₃O₁₀, stress-free: A changes"], "method": "Plane-wave PAW DFT in VASP 6.6.1 (a patched build, r10), at 0 K and without spin, in a neutral periodic cell, Sr₈Zr₆O₂₀. It has a cutoff of 600 eV, mostly the GW potentials, a correction for Pulay stress, and 16 k-points, moved a quarter of a step off Γ. The learned potential PET-MAD searched for distortions from 34 shaken starts, and PBEsol relaxed its lowest 2 minima and went on from the lowest. Each functional relaxed the atoms and the lattice itself, and went on downhill wherever a vibration at Γ was unstable, alone or with a strain, whose stiffness was taken from the learned potential. So only distortions with this cell's period were tried. Force constants are by central differences: along all 99 directions in PBEsol, and along the soft and polar ones (18 in r²SCAN+rVV10 and 19 in the LDA) in the others, with PBEsol's between the rest. Optical permittivities and Born charges are by perturbation theory, which VASP doesn't have for meta-GGAs. So each permittivity that is labelled r²SCAN+rVV10 has that functional's structure and forces, but PBEsol's optical part and Born charges on that structure. For fields of 1 MV/cm, the atoms are relaxed at fixed strain under the field's forces on their zero-field Born charges, with the symmetry that the field leaves. Gaps are on a finer mesh through Γ. A hybrid's is for the r²SCAN+rVV10 structure, as PBEsol's gap there plus the hybrid's change from it on a coarse mesh. The dielectric-dependent hybrid is PBE0 with its share of exact exchange set to 1 over PBEsol's mean optical permittivity there.", "definitions": "Permittivities are relative and at fixed strain, for one domain with classical ions at 0 K, and have no part from moving walls, hopping defects or carriers. a, b and c are the conventional axes of the ideal Ruddlesden–Popper structure, as this cell deforms them. Where it shears them, values along a, b and c are along the three perpendicular directions that lie nearest to them. A mean is a third of the trace. A numerical range is for every force constant being 0.1 eV/Å² stiffer or softer, and a permittivity is given as over a value where a direction that carries a dipole is too flat to resolve. The permittivity between two fields is the change in electric displacement over the change in field, each applied to the relaxed cell. An axis's soft mode is the lowest transverse vibration that gives at least a tenth of the ions' permittivity along it, or else the one that gives most. Where several give about a tenth, a slight change in the forces can change which that is. A negative frequency is an imaginary one. A polar distortion is one that allows a polarisation which the ions on their ideal sites wouldn't, and may be only a dopant's off-centring. Shifts are from the nearest ideal sites, less the anions' mean shift. Their polarisation has no part from the electrons, and includes that of the atoms that move around a dopant or vacancy, which isn't ferroelectricity. Space groups hold within 0.012 Å, and coordinations are Hoppe's effective ones. A cell's framework is the bonds of the cations on Zr's sites, up to 1.3 times each one's mean length. The cell counts as its phase while it keeps most of the ideal framework's bonds, gains few others, and keeps roughly its shape, so it may be tilted, distorted, or rebuilt around a dopant.", "known_errors": ["Against measurements, where the first method is judged by marks that were set beforehand. In these checks alone, a cell with any polar distortion counts as having a 1/ε of 0, since none of the measured crystals is ferroelectric.", "1/ε of zirconates, hafnates, scandates and like perovskites at room temperature, in r²SCAN+rVV10, PBEsol and the LDA: 22 values are off by a mean 10%, 13% and 11%, or with signs −2.5%, −8% and −2.3% (mark 20%). That passes.", "1/ε between undoped oxides or their axes, in r²SCAN+rVV10, PBEsol and the LDA: 20 changes are off by 23%, 24% and 26% of their mean size (mark 50%); the sign is right in 20, 20 and 20 of 20 (mark 80%). That passes. Scored again afterwards, with each polar cell's own permittivity: 20 changes are off by 24%, 26% and 26% of their mean size; the sign is right in 20, 19 and 20 of 20.", "The permittivity in a field has no check against measurements for such oxides.", "Undoped oxides' soft modes at room temperature, in r²SCAN+rVV10, PBEsol and the LDA: 11 values are off by a mean 17%, 27% and 15%, or with signs −14%, −27% and −9% (mark 15%). That misses.", "Undoped oxides' lattice constants at room temperature, in r²SCAN+rVV10, PBEsol and the LDA: 12 values are off by a mean 0.2%, 0.3% and 1.2%, or with signs −0.2%, −0.3% and −1.2% (mark 0.5%). That passes.", "Undoped oxides' optical permittivity, which for the first method is PBEsol's on its structure, in r²SCAN+rVV10, PBEsol and the LDA: 7 values are off by a mean 15%, 16% and 15%, or with signs 15%, 16% and 15% (mark 10%). That misses.", "Undoped oxides' gaps, mostly optical ones, in HSE06, the dielectric-dependent hybrid, r²SCAN+rVV10, PBEsol and the LDA: 18 values are off by a mean 8%, 6%, 29%, 42% and 40%, or with signs −2.6%, 3.0%, −29%, −42% and −40% (mark 10%); 11 changes are off by 38%, 20%, 38%, 48% and 43% of their mean size (mark 50%); the sign is right in 10, 11, 10, 9 and 10 of 11 (mark 80%). That passes.", "A ferroelectric cell's permittivity is that of one frozen domain. So a dopant or strain that makes it more polar can lower it here, and yet raise it at room temperature, by bringing the Curie point nearer. No such permittivity has a check against measurements.", "A finer k-mesh moved a soft mode's force constant by up to 0.1 eV/Å² in rutile, anatase and SrTiO₃, which is about 3% of a permittivity of 100, and 30% of one of 1,000. Equivalent axes can differ by as much. Four cases were repeated whole on finer meshes, which moved their gaps by under 1%.", "In the first 63 repeats in Quantum ESPRESSO, with other potentials, PBEsol's 1/ε differed by a median 3%. Soft crystals differed more: KTaO₃'s permittivity was about 330 here and 2,500 there, and BaO's 109 and 75.", "The learned potential slightly favours polar forms. Of the first 135 cells that were searched again from another seed, two ended lower, by 1 and 4 meV per formula unit. "], "static_permittivity_along_a_b_c": {"r²SCAN+rVV10": [32.5, 32.5, 21.0], "PBEsol": [34.2, 34.2, 22.2], "LDA": [30.2, 30.2, 20.8]}, "mean_static_permittivity": {"r²SCAN+rVV10": 28.7, "PBEsol": 30.2, "LDA": 27.1}, "principal_static_permittivities": {"r²SCAN+rVV10": [21.0, 28.7, 36.3], "PBEsol": [22.2, 31.2, 37.2], "LDA": [20.7, 27.9, 32.6]}, "optical_permittivity_along_a_b_c": {"PBEsol": [4.46, 4.46, 4.41], "LDA": [4.46, 4.46, 4.41]}, "along b (the most polarisable axis in PBEsol)": {"static_permittivity's_numerical_range": {"r²SCAN+rVV10": [31.6, 33.5], "PBEsol": [33.2, 35.2], "LDA": [29.5, 31.0]}, "permittivity_between_fields_of_±1_MV_per_cm": {"r²SCAN+rVV10": 32.5, "PBEsol": 34.2, "LDA": 30.3}, "polarisation_gained_in_each_field_uC_per_cm2": {"r²SCAN+rVV10": [2.79, 2.79], "PBEsol": [2.94, 2.94], "LDA": [2.6, 2.6]}, "energy_stored_in_each_field_J_per_cm3": {"r²SCAN+rVV10": [1.39, 1.39], "PBEsol": [1.47, 1.47], "LDA": [1.31, 1.31]}}, "soft_mode_along_a_b_c_per_cm": {"r²SCAN+rVV10": [120, 120, 153], "PBEsol": [120, 120, 149], "LDA": [144, 144, 156]}, "its_share_of_the_ions'_permittivity": {"r²SCAN+rVV10": [0.18, 0.18, 0.2], "PBEsol": [0.12, 0.12, 0.22], "LDA": [0.15, 0.15, 0.2]}, "the_cell's_lowest_and_highest_optical_vibration_per_cm": {"PBEsol": [66, 770]}, "gap_eV": {"r²SCAN+rVV10": 4.3, "PBEsol": 3.75, "LDA": 3.79, "HSE06": 5.36, "dielectric-dependent hybrid": 5.88}, "dielectric-dependent_hybrid's_share_of_exact_exchange": 0.225, "space_group": {"r²SCAN+rVV10": "P2_1/c", "PBEsol": "P2_1/c", "LDA": "P2_1/c"}, "a_b_c_A": {"r²SCAN+rVV10": [4.107, 4.107, 29.092], "PBEsol": [4.1, 4.1, 28.967], "LDA": [4.065, 4.065, 28.714]}, "angles_deg": {"r²SCAN+rVV10": [90.3, 90.3, 90.0], "PBEsol": [90.3, 90.3, 89.8], "LDA": [90.4, 90.4, 89.8]}, "volume_per_formula_unit_A3": {"r²SCAN+rVV10": 245.33, "PBEsol": 243.49, "LDA": 237.26}, "mean_polar_shift_of_Zr_along_a_b_c_A": {"r²SCAN+rVV10": [0.0, 0.0, 0.0], "PBEsol": [0.0, 0.0, 0.0], "LDA": [0.0, 0.0, 0.0]}, "mean_angle_at_the_anions_that_join_octahedra_deg": {"r²SCAN+rVV10": 157.0, "PBEsol": 156.2, "LDA": 155.3}, "what_explains_them_in_r²SCAN+rVV10": {"by_element": {"Sr": {"mean_bond_A": 2.635, "shortest_bond_A": 2.43, "coordination": 7.0, "largest_shift_A": 0.19, "mean_PBEsol_born_charge_along_a_b_c_e": [2.43, 2.43, 2.58]}, "Zr": {"mean_bond_A": 2.095, "shortest_bond_A": 2.082, "coordination": 6.0, "largest_shift_A": 0.1, "mean_PBEsol_born_charge_along_a_b_c_e": [5.88, 5.88, 5.51]}, "O": {"largest_shift_A": 0.44, "mean_PBEsol_born_charge_along_a_b_c_e": [-2.74, -2.74, -2.69]}}, "framework's_bonds": {"ideal": 36, "lost": 0, "new": 0}, "valence_edge": {"over_the_mean_potential_at_the_oxygen_cores_eV": 121.46, "elements'_shares": {"O": 0.95}}, "conduction_edge": {"over_the_mean_potential_at_the_oxygen_cores_eV": 125.76, "elements'_shares": {"Zr": 0.85, "Sr": 0.09, "O": 0.05}}}, "run_times": ["a search with the learned potential PET-MAD, 3 runs (16 to 34 atoms): 47 to 165 s each on 16 vCPUs (AMD EPYC).", "PBEsol relaxation in VASP, 3 runs (34 atoms): 208 to 498 s each on 32 vCPUs (AMD EPYC, Intel Xeon).", "PBEsol forces on displaced atoms in VASP, 5 runs (34 atoms): 909 to 2,432 s each on 32 vCPUs (AMD EPYC).", "r²SCAN+rVV10 relaxation in VASP (34 atoms): 1,388 s on 32 vCPUs (Intel Xeon).", "PBEsol permittivity and Born charges by perturbation theory in VASP, 2 runs (34 atoms): 2,336 to 2,368 s each on 32 vCPUs (AMD EPYC, Intel Xeon).", "r²SCAN+rVV10 forces on displaced atoms in VASP, 5 runs (34 atoms): 496 to 1,302 s each on 32 vCPUs (AMD EPYC, Intel Xeon).", "r²SCAN+rVV10 relaxation under constant forces in VASP (34 atoms): 1,724 s on 32 vCPUs (AMD EPYC).", "r²SCAN+rVV10 levels on a fine mesh in VASP (34 atoms): 304 s on 32 vCPUs (AMD EPYC).", "PBEsol relaxation under constant forces in VASP (34 atoms): 408 s on 32 vCPUs (Intel Xeon).", "PBEsol levels on a fine mesh in VASP, 2 runs (34 atoms): 188 to 211 s each on 32 vCPUs (AMD EPYC).", "LDA relaxation in VASP (34 atoms): 597 s on 32 vCPUs (AMD EPYC).", "LDA forces on displaced atoms in VASP, 3 runs (34 atoms): 377 to 1,030 s each on 32 vCPUs (AMD EPYC, Intel Xeon).", "LDA permittivity and Born charges by perturbation theory in VASP (34 atoms): 5,227 s on 32 vCPUs (Intel Xeon).", "LDA relaxation under constant forces in VASP (34 atoms): 228 s on 32 vCPUs (Intel Xeon).", "LDA levels on a fine mesh in VASP (34 atoms): 287 s on 32 vCPUs (Intel Xeon).", "HSE06 single point in VASP, 3 runs (16 to 34 atoms): 338 to 1,450 s each on 32 vCPUs (AMD EPYC, Intel Xeon).", "dielectric-dependent hybrid single point in VASP (34 atoms): 1,896 s on 32 vCPUs (AMD EPYC).", "PBEsol relaxation in VASP, 4 runs (16 to 20 atoms): 110 to 218 s each on 16 vCPUs (AMD EPYC).", "PBEsol forces on displaced atoms in VASP, 3 runs (16 to 20 atoms): 356 to 692 s each on 16 vCPUs (AMD EPYC, Intel Xeon).", "r²SCAN+rVV10 relaxation in VASP, 2 runs (16 to 20 atoms): 877 to 925 s each on 16 vCPUs (AMD EPYC).", "PBEsol permittivity and Born charges by perturbation theory in VASP, 2 runs (16 to 20 atoms): 721 to 752 s each on 16 vCPUs (AMD EPYC).", "r²SCAN+rVV10 forces on displaced atoms in VASP, 3 runs (16 to 20 atoms): 724 to 888 s each on 16 vCPUs (AMD EPYC, Intel Xeon).", "LDA relaxation in VASP, 2 runs (16 to 20 atoms): 265 to 299 s each on 16 vCPUs (AMD EPYC).", "LDA forces on displaced atoms in VASP, 3 runs (16 to 20 atoms): 158 to 689 s each on 16 vCPUs (AMD EPYC, Intel Xeon).", "PBEsol levels on a fine mesh in VASP, 2 runs (16 to 20 atoms): 141 to 223 s each on 16 vCPUs (AMD EPYC, Intel Xeon)."]}